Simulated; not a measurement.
{"formula": "BaMgRu2Ge2", "space_group": "P4mm", "property": "Mössbauer parameters", "of": {"nucleus": "99Ru"}, "method": {"name": "r²SCAN", "program": "dft", "known_error": "In our tests its isomer shifts missed 11 measured ones by 0.06 mm/s on average, of a range of 1.9."}, "notes": ["The parameters are for atoms at rest. Velocities are for the γ ray of 89.4 keV. The coupling is eQVzz, for the excited level's tabulated quadrupole moment Q of +231 mb (Stone, IAEA, INDC(NDS)-0833, 2021).", "The isomer shift is against Ru metal, from the density at the nucleus by a straight line that is fitted to the measured shifts of 11 sites. Four of those are complex ions, which we calculated in salts of our own choice. We haven't compared this nucleus's calculated couplings with measured ones."], "values": {"sites": {"Ru": {"isomer_shift_mm_per_s": -0.52, "quadrupole_coupling_mm_per_s": 0.42, "Vzz_1e21_V_per_m2": 5.36, "asymmetry": 0.12, "Vzz_axis": "along c"}}}, "structure": {"cell": {"a": 4.349, "c": 6.988}, "sites": [["Ba", "1a", 0, 0, 0], ["Mg", "1b", 0.5, 0.5, 0.379], ["Ru", "2c", 0.5, 0, 0.6268], ["Ge", "1a", 0, 0, 0.4778], ["Ge", "1b", 0.5, 0.5, 0.8053]], "relaxed_in": "r²SCAN", "starting_structure": "a calculated one from the Open Quantum Materials Database"}, "ground_state": {"method": "r²SCAN", "program": "dft", "energy_above_hull_meV_per_atom": 69, "magnetic_order": "none"}, "notes_on_the_results": {"notes": ["By Löwdin's projections, Ru's d orbitals hold 7.64 electrons, and dxy + dx²−y² − (dxz + dyz)/2 − dz² is −0.26, with z along the axis of Vzz. These counts move charge from anions to cations, so they compare only between sites with like neighbours, and to about 0.03 electron. A positive imbalance makes Vzz more positive, but uneven p orbitals, which aren't counted, often outweigh it."]}, "run_times": {"this_property": ["r²SCAN single point with electric field gradients (6 atoms, 3,072 k-points): 18 s on 16 vCPUs (AMD EPYC).", "r²SCAN single point with electric field gradients (6 atoms, 1,440 k-points): 35 s on 4 vCPUs (AMD EPYC).", "r²SCAN single point (6 atoms, 640 k-points): 26 s on 4 vCPUs (AMD EPYC).", "Together these used 8.9 vCPU-minutes."]}}